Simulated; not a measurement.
{"formula": "Cs4H2BrCl", "space_group": "P2/m", "property": "orbital make-up of the electronic states", "method": {"name": "r²SCAN+rVV10, with Löwdin's projections of the states", "program": "our DFT code", "known_error": "In our tests on 61 crystals, our DFT code and VASP agreed within 0.05 eV on a centre and 1 point on a share nine times in ten, but another choice of orbitals often changes a share by 10 to 60% of itself, and typically moves a centre by 0.1 eV, or by 0.3 for an early metal's d and 0.7 for a metal's p."}, "notes": ["Our DFT code projects the states on free atoms' orbitals, made orthogonal by Löwdin's method, and our own script averages over energy, so counts and shares are approximate.", "A shell's centre is the mean energy of the middle 80% of its filled states, over all its element's atoms, and its marks are the means around their 10% and 90% points. Its count includes its share of the bonds, so a formally empty shell has one too.", "Energies are from the valence-band top, and states are counted down to −12 eV, or −17 for Cs 5p, Br 4p and Cl 3p. A shell may have gaps between its marks, so its centre is a mean and needn't be a level. Weight in a distant band can pull a mark far out, and the centre too.", "The shares of the highest filled and the lowest empty state are means over any states that are degenerate with them. Those within 0.3 eV can differ, since a flatter band nearby can outweigh that state.", "The empty d shell of Cs isn't projected on, so the other atoms' shares take in part of that weight.", "These states are calculated without spin–orbit coupling, which would split Br 4p and Cs 5p.", "The remaining notes are on the crystal's structure and ground state.", "The gap in r²SCAN+rVV10 is typically 20 to 30% too narrow, by our tests."], "caution": "Some of these results are doubtful; see the notes after them.", "structure": {"cell": {"a": 8.182, "b": 4.721, "c": 8.261, "beta": 109.27}, "sites": [["Cs", "2m", 0.2684, 0, 0.7837], ["Cs", "2n", 0.2477, 0.5, 0.222], ["H", "1a", 0, 0, 0], ["H", "1e", 0.5, 0.5, 0], ["Br", "1f", 0, 0.5, 0.5], ["Cl", "1g", 0.5, 0, 0.5]], "relaxed_in": "r²SCAN+rVV10", "starting_structure": "a calculated one from the Alexandria database"}, "values": {"filled_shells": {"Cs 5p": {"electrons_per_atom": 6.0, "centre_eV": -7.99, "lower_mark_eV": -8.3, "upper_mark_eV": -7.8}, "H 1s": {"electrons_per_atom": 1.6, "centre_eV": -0.13, "lower_mark_eV": -0.4, "upper_mark_eV": 0.0}, "Br 4p": {"electrons_per_atom": 5.8, "centre_eV": -2.07, "lower_mark_eV": -2.2, "upper_mark_eV": -1.9}, "Cl 3p": {"electrons_per_atom": 5.8, "centre_eV": -2.38, "lower_mark_eV": -2.5, "upper_mark_eV": -2.2}}, "shares_within_0.3_eV_of_the_valence_band_top_percent": {"H 1s": 79, "Br 4p": 1, "Cl 3p": 1, "the rest": 19}, "shares_within_0.3_eV_of_the_conduction_band_bottom_percent": {"the rest": 99}, "shares_of_the_highest_filled_state_percent": {"H 1s": 85, "Cl 3p": 2, "the rest": 12}, "shares_of_the_lowest_empty_state_percent": {"the rest": 100}}, "ground_state": {"method": "r²SCAN+rVV10", "program": "our DFT code", "energy_above_hull_meV_per_atom": 37, "magnetic_order": "none"}, "notes_on_the_results": {"notes": ["The highest energy at which Cs 5p holds most of the states is −7.74 eV, and the next band begins 5.20 eV above that.", "The rest of the states lies in shells that aren't named, such as most elements' outer s, or in no orbital, as between the atoms. At the conduction-band bottom it is so large that the named shells are a poor description. Most metals' empty p shells aren't projected on, so their neighbours' counts and shares take in part of that weight."]}, "run_times": {"this_property": ["Our DFT code, r²SCAN+rVV10 single point with density of states (8 atoms, 96 k-points, 588-point k-mesh for the density of states): 25 s on 16 vCPUs (Intel Xeon)."]}}